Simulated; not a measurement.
{"formula": "YHf2F11", "space_group": "Ibam", "property": "spin–orbit splittings at the band edges", "method": {"name": "r²SCAN with spin–orbit coupling", "program": "dft", "known_error": "In our tests on 11 semiconductors with no atom heavier than tellurium, r²SCAN's split-off energies were typically 5% under the measured ones (in Carrier and Wei, arXiv:cond-mat/0403409), while its gaps are usually too narrow, and its spin splittings have had only one test against measurement (Sakano et al., arXiv:1205.3005)."}, "notes": ["The bands, and so the gap, were made self-consistent with spin–orbit coupling, with no atom moved.", "The crystal has an inversion, which with time reversal keeps every level twofold, so no band's spins are split.", "Coordinates of k are in the reciprocal axes of the conventional cell.", "The remaining notes are on the crystal's structure and ground state.", "The gap of a halide in r²SCAN is typically 25 to 35% too narrow, by our tests."], "structure": {"cell": {"a": 7.698, "b": 9.872, "c": 10.589}, "sites": [["Y", "4a", 0, 0, 0.25], ["Hf", "8j", 0.1365, 0.3186, 0], ["F", "4d", 0.5, 0, 0], ["F", "8j", 0.129, 0.7176, 0], ["F", "16k", 0.1011, 0.1814, 0.1399], ["F", "16k", 0.2297, 0.0751, 0.3675]], "relaxed_in": "r²SCAN", "starting_structure": "a calculated one from the Alexandria database"}, "values": {"r²SCAN_gap_without_the_coupling_eV": 7.3, "r²SCAN_gap_with_the_coupling_eV": 7.28, "valence_top_at": "near k = (0.67, 0, 0)", "conduction_bottom_at": "Γ", "valence_spin_splitting_meV": 0, "valence_spin_splitting_coefficient_α_eV_Å": 0, "conduction_spin_splitting_meV": 0, "conduction_spin_splitting_coefficient_α_eV_Å": 0}, "ground_state": {"method": "r²SCAN", "program": "dft", "energy_above_hull_meV_per_atom": 7, "magnetic_order": "none"}, "notes_on_the_results": {"notes": ["Without the coupling, neither edge is a threefold level that lies clear of the other bands, so no split-off energy is given."]}, "run_times": {"this_property": ["r²SCAN+SOC single point with band energies (28 atoms, 3×3×3 k-mesh, with a search for the band edges over many further k-points): 26 s on 16 vCPUs (AMD EPYC)."]}}